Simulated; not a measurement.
{"fragment": "CHCCHCHCHCCH", "formula": "C7H5", "face": "Rh(100)", "about": "Part of a network of reactions for the thermal atomic layer deposition of Rh on itself. The slab was cut from the crystal at rev-vdW-DF2's lattice (a = 3.811 Å), and is 7.6 Å thick, with its lowest 60% of atoms held. In rev-vdW-DF2 its surface energy is 14% above that of the lowest face that was tried, (111). In rev-vdW-DF2's tests of this slab with Cl, CO and an adatom, a finer k-mesh than the energies' moved an energy of adsorption by up to 0.01 eV (0.6%), a wider cell (where the site was the same) by 0.007 eV (0.4%), and more held layers by 0.02 eV (1.1%), where the percentages are of those energies' mean size.", "method": "Plane-wave PAW DFT. rev-vdW-DF2 made the structures and vibrations, from starts that learned potentials proposed, and r²SCAN+rVV10, optB88-vdW and RPBE are single points on those structures. optB88-vdW is close kin to rev-vdW-DF2, so their agreement shows little, and RPBE has no dispersion, so it binds large fragments too weakly. A star marks what is adsorbed. Each fragment is alone in its cell on a clean face, where a film that grows is crowded and rough. Energies are electronic, with no zero-point energy unless they say so. The slab is Rh80, with its lowest 48 atoms held, in a cell of 1.16 nm² by 22.5 Å, with a dipole correction. Its k-mesh is 2×2 shifted for structures and 3×3 for energies, which are extrapolated from a Gaussian smearing of 0.2 eV. Each energy had a search for lower electronic states. rev-vdW-DF2's also tested for a magnet, and the other methods have spin only where it found one. Free molecules and solids were relaxed in rev-vdW-DF2 too, in cells and meshes of their own, and each method has one cutoff for them and the slab. Atoms count as bonded within 1.22 times the sum of their covalent radii plus 0.1 Å, and hollows of different stacking aren't told apart. Wavenumbers are with the slab held still, so by the reduced mass the stretch of a bond to one of its atoms is too low, by up to about half where that atom is much the lighter.", "search": "The learned potential PET-MAD relaxed 112 starts, which were made by docking it at random sites. It then tried 96 changes to the lowest. Another learned potential relaxed 144 more starts. DFT relaxed 2 of the proposed structures.", "known_errors": ["Against 9 binding energies of H, O and small molecules on Ru, Rh and Ir, derived from measurements, the mean absolute error was 0.33 eV (29% of the mean size) in rev-vdW-DF2, 0.49 (43%) in r²SCAN+rVV10, 0.33 (29%) in optB88-vdW and 0.29 (25%) in RPBE. In rev-vdW-DF2, all of them were too strong. RPBE's error is mostly that of NH₃ and two alkanes, which it binds too weakly or not at all. In rev-vdW-DF2, 7 differences between them of over 0.2 eV (0.61 on average) were 25% off, and 100% had the right sign. So rev-vdW-DF2 missed our pass mark (0.2 eV and 25%, with differences under 50% off and 85% right in sign). Trends between faces are barely tested. No measured case had a halogen, a precursor or a large ligand, or was on Mo or a compound.", "A random 75 early fragments were searched again, about three times as hard and from another seed. In rev-vdW-DF2 that found a state over 0.1 eV lower (3% of a mean formation energy) in 6 of them, by at most 0.8 eV. The larger ones among them had had about 50 to 65 starts on PET-MAD, where later ones have 112."], "first_starts_that_became_something_else_on_PET-MAD": {"CHCCHCHCHCC* + H*": 5, "cyclo[C(CH)CHCCHCHCH]*": 4, "cyclo[CCHCH(CCH)CHCH]*": 2, "cyclo[C(CH)CH(CCH)CHCH]*": 1, "others": 3}, "formation_energy_eV": {"reaction": "7 CH4(g) → CHCCHCHCHCCH* + 11.5 H2(g)", "rev-vdW-DF2": 5.18, "r²SCAN+rVV10": 5.76, "optB88-vdW": 5.38, "RPBE": 7.89, "range": "2.71 eV, 45% of their mean size (0.58 eV without RPBE)", "signs": "agree"}, "in_rev-vdW-DF2": {"bonded": "C to 2 Rh (×4); C to 1 Rh (×3)", "bonds_to_the_slab_Å": {"C1–Rh(s)": [2.07, 2.08], "C3–Rh(s)": [2.03, 2.08], "C4–Rh(s)": [2.17], "C6–Rh(s)": [2.29], "C8–Rh(s)": [2.17], "C10–Rh(s)": [2.03, 2.08], "C11–Rh(s)": [2.07, 2.08]}, "own_bonds_Å": {"C1–C3": 1.43, "C3–C4": 1.43, "C4–C6": 1.47, "C6–C8": 1.47, "C8–C10": 1.43, "C10–C11": 1.43}, "bader_charge_e": -0.72, "bader_charges_e": {"C1": -0.21, "C3": -0.2, "C4": -0.06, "C6": -0.07, "C8": -0.06, "C10": -0.2, "C11": -0.21}, "work_function_eV": {"clean": 5.37, "with_it": 4.62}, "d_band_centre_of_the_bonded_atoms_when_clean_eV": -1.69, "largest_move_of_a_slab_atom_Å": 0.16, "wavenumbers_cm-1": "157 207 303 323 345 351 422 423 432 452 491 517 572 573 678 681 691 792 805 853 899 941 1022 1025 1052 1126 1209 1246 1328 1375 1399 2957 2958 3012 3019 3031", "poses_and_their_eV_above_it_on_the_structures_mesh": [["C to 2 Rh (×4); C to 1 Rh (×3)", 0.0], ["C to 2 Rh (×4); C to 1 Rh (×3)", 0.72]], "structure_Å": "C1 0.00 0.00 1.52; H2 0.01 0.55 2.47; C3 -0.05 -1.42 1.48; C4 -0.86 -2.43 2.08; H5 -1.69 -2.14 2.73; C6 -0.49 -3.85 2.10; H7 -1.11 -4.48 2.75; C8 0.93 -4.22 2.08; H9 1.23 -5.06 2.73; C10 1.94 -3.41 1.48; C11 3.36 -3.36 1.52; H12 3.91 -3.36 2.47; Rh(s) 1.33 0.68 0.09; Rh(s) -1.33 0.69 0.08; Rh(s) 1.39 -1.98 0.15; Rh(s) -1.42 -2.02 0.03; Rh(s) -1.30 -4.67 0.13; Rh(s) 1.35 -4.79 0.03; Rh(s) 4.05 -4.69 0.08; Rh(s) 4.05 -2.03 0.09"}, "run_times": ["a search for a fragment's poses with the learned potential PET-MAD (92 atoms): 937 s on 16 vCPUs (AMD EPYC).", "relaxations with a learned potential, and not DFT (92 atoms): 26 s on one shared H100.", "rev-vdW-DF2 relaxation of a slab, 3 runs (80 to 92 atoms): 67 to 311 s each on 16 vCPUs (AMD EPYC, Intel Xeon).", "rev-vdW-DF2 single point on a slab, with a search for lower electronic states, 3 runs (80 to 92 atoms): 26 to 533 s each on 16 vCPUs (AMD EPYC, Intel Xeon).", "r²SCAN+rVV10 single point on a slab, with a search for lower electronic states, 2 runs (80 to 92 atoms): 225 to 309 s each on 16 vCPUs (AMD EPYC, Intel Xeon).", "optB88-vdW single point on a slab, with a search for lower electronic states, 2 runs (80 to 92 atoms): 91 to 98 s each on 16 vCPUs (AMD EPYC, Intel Xeon).", "RPBE single point on a slab, with a search for lower electronic states, 2 runs (80 to 92 atoms): 41 to 139 s each on 16 vCPUs (Intel Xeon).", "rev-vdW-DF2 force constants of an adsorbate by finite differences in the DFT code, 2 runs (92 atoms): 607 to 1,251 s each on 16 vCPUs (AMD EPYC)."]}